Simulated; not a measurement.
{"formula": "Cs", "space_group": "Fm-3m", "property": "relaxed structure and ground state", "method": {"name": "B3LYP", "program": "dft", "in_general": "The crystal is relaxed with density functional theory in a plane-wave PAW code, using B3LYP, a hybrid functional that was fitted to molecules, with a fifth of exact exchange, with spin. DFT starts from a learned potential's guess (PET-MAD or PET-OMat) where that lies near the starting structure, and from the starting structure too where the guess goes far. A few collinear magnetic orders are tried wherever a moment survives, and the relaxation keeps the starting symmetry unless such an order lowers it. All this is at 0 K, for perfectly ordered crystals, without zero-point energy, spin–orbit coupling, a Hubbard U or long-range dispersion forces. Here r²SCAN relaxes each crystal first and searches its magnetic orders. B3LYP then relaxes it again on a coarser k-mesh, and its energy is corrected to the usual mesh by the change that r²SCAN shows between the two. In HSE06, where we tested it, that leaves an error of about 2 meV per atom in an insulator, and up to 20 in a metal. Where both functionals give a crystal no moments and a gap of over 0.15 eV, and r²SCAN shows that the coarser mesh displaces its structure, that is corrected in the same way."}, "notes": ["B3LYP began from r²SCAN's result, and ran on a coarser k-mesh. Its energy is corrected to the usual mesh by the change that r²SCAN shows between the two, which in a metal leaves it uncertain by 5 to 20 meV per atom."], "structure": {"cell": {"a": 7.926}, "sites": [["Cs", "4a", 0, 0, 0]], "relaxed_in": "B3LYP", "starting_structure": "a calculated one from the Materials Project", "before_relaxation": {"space_group": "Fm-3m", "cell": {"a": 7.897}, "sites": [["Cs", "4a", 0, 0, 0]]}}, "values": {"volume_Å3_per_atom": 124.48, "density_g_per_cm3": 1.77, "formation_energy_eV_per_atom": -0.006, "band_gap_eV": 0.0, "magnetic_order": "none"}, "notes_on_the_results": {"notes": ["Relaxed Cs: space group Fm-3m, 1 atom in the primitive cell, 124.48 Å³ per atom, 1.77 g/cm³", "Neighbours: Cs has 12 Cs at 5.60 Å [cuboctahedron].", "Formation energy: −0.006 eV per atom, from bcc Cs (space group Im-3m).", "Magnetism: no moments.", "r²SCAN had relaxed the crystal to 124.48 Å³ per atom.", "Band gap (B3LYP): none, so it is a metal."]}, "run_times": {"this_calculation": ["r²SCAN single point, 3 runs (1 atom): from 3 s (7×7×7 k-mesh) to 5 s (12×12×12 k-mesh) on 4 vCPUs (AMD EPYC), summing to 12 s.", "r²SCAN relaxation, 2 runs (1 atom): 6 s (9×9×9 k-mesh, 6 steps) and 7 s (12×12×12 k-mesh, 4 steps) on 4 vCPUs (AMD EPYC).", "B3LYP relaxation (1 atom, 7×7×7 k-mesh, 2 steps): 32 s on 16 vCPUs (AMD EPYC).", "Together these used 10 vCPU-minutes."]}}